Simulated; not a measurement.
{"formula": "Cu2CdO4", "space_group": "I4_1/a", "property": "surface energy and band edges", "of": {"face": "(1 1 0)", "terminations": ["O, with 2 Cu at 0.68 Å beneath it as cut", "O, with Cd at 0.54 Å beneath it as cut"]}, "method": {"name": "r²SCAN on a slab", "program": "dft"}, "notes": ["The cut isn't flat, but goes round some atoms.", "The cut breaks 16.1 Cd–O (2.39 to 2.42 Å) and 5.4 Cu–O (1.83 Å) bonds per nm², for the two new faces together.", "The slab's two sides differ, so its energy and stress are their means, and any pair of numbers is in the order of the terminations.", "The slab is bare and stoichiometric. A learned potential (PET-OMat) chose its cut.", "The remaining notes are on the crystal's structure and ground state.", "The gap of an oxide of Zn, Cd, In or tetravalent Sn in r²SCAN is often half the real one."], "caution": "Some of these results are doubtful; see the notes after them.", "values": {"mean_surface_energy_J_per_m2": null, "ionisation_energy_eV": null, "electron_affinity_eV": null}, "structure": {"origin_choice": 2, "cell": {"a": 5.648, "c": 9.355}, "sites": [["Cu", "8c", 0, 0, 0], ["Cd", "4b", 0, 0.25, 0.625], ["O", "16f", 0.1422, 0.0284, 0.8251]], "relaxed_in": "r²SCAN", "starting_structure": "a calculated one from the Materials Project", "slab": {"atoms": 70, "thickness_A": 20.0, "surface_cell": {"a": 6.15, "b": 6.15, "gamma": 99.0}}}, "ground_state": {"method": "r²SCAN", "program": "dft", "energy_above_hull_meV_per_atom": 0, "magnetic_order": "none"}, "notes_on_the_results": {"notes": ["As cut, the slab has an electric field inside, from a polar cut or from charge that passes between its sides, and it wasn't relaxed. Another termination of this face needn't have one. Such a field tilts a slab's levels, and makes its energy depend on its thickness. So its figures are unreliable, and none is given as a value."], "on_the_method": {"known_error": "None applies, since it gives no value."}}, "run_times": {"this_property": ["The learned potential PET-OMat, first guess at the structure, which DFT may not use (14 atoms): 14 s on 4 vCPUs (AMD EPYC).", "The learned potential PET-OMat, screening and relaxations of candidate slabs, 3 runs (at most 128 atoms): from 58 s (1 face) to 6.7 min (12 faces) on 16 vCPUs (AMD EPYC), summing to 10 min.", "r²SCAN single point, 26 runs: from 16 s (14 atoms, 210 k-points) to 13 min (140 atoms, 54 k-points, cell with vacuum) on 16 vCPUs (AMD EPYC), summing to 88 min.", "r²SCAN single point, 2 runs (14 atoms): 16 s (225 k-points) and 19 s (175 k-points) on 4 vCPUs (AMD EPYC).", "r²SCAN relaxation in a fixed cell, 9 runs (cell with vacuum): from 67 s (70 atoms, 12 k-points, 6 steps) to 7.0 min (140 atoms, 24 k-points, 5 steps) on 16 vCPUs (AMD EPYC), summing to 29 min.", "HSE06 single point with band energies (14 atoms, 5×5×5 k-mesh, bands at 1 k-point): 26 s on 16 vCPUs (AMD EPYC).", "r²SCAN single point with band energies (14 atoms, 5×5×5 k-mesh, bands at 1 k-point): 8 s on 4 vCPUs (AMD EPYC).", "r²SCAN single point with band energies (140 atoms, 54 k-points, bands at 17 k-points, cell with vacuum): 15 min on 16 vCPUs (AMD EPYC).", "HSE06 single point, 3 runs (8 k-points, cell with vacuum): from 6.6 min (70 atoms) to 14 min (84 atoms) on 16 vCPUs (AMD EPYC), summing to 32 min.", "Together these used 47 vCPU-hours.", "These runs were for 6 cuts of its faces together."]}}